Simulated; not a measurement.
{"formula": "KBaAuS2", "space_group": "P2/c", "property": "relaxed structure and formation energy", "method": {"name": "r²SCAN+rVV10", "program": "dft"}, "notes": ["A learned potential took the relaxation's first steps, and DFT finished it. No distortion of lower symmetry was looked for, except any that an order of spins or orbitals brings, so the crystal may be unstable against one.", "The values with spin–orbit coupling rest on a further run, with no atom moved. All the others leave it out.", "The hull is built from a list of measured and predicted phases of these elements, in the same method. Most of those were relaxed by a learned potential and then loosely by DFT, which in a few left the potential's cell as it was.", "In our tests the cohesive energies of 22 transition metals missed by 0.4 eV per atom on average, and a compound carries its elements' errors in proportion.", "The formation energy is relative to bcc K, bcc Ba, fcc Au and orthorhombic S₈.", "Our list of phases has no other structure of this formula, so none was compared.", "The gap in r²SCAN+rVV10 is typically 20 to 30% too narrow, by our tests.", "With spin–orbit coupling a gap in r²SCAN+rVV10 is usually too narrow, so it needn't be nearer the real one than the gap without."], "structure": {"cell": {"a": 7.278, "b": 4.94, "c": 8.404, "beta": 104.05}, "sites": [["K", "2e", 0, 0.4706, 0.25], ["Ba", "2f", 0.5, 0.7687, 0.25], ["Au", "2a", 0, 0, 0], ["S", "4g", 0.2797, 0.247, 0.0415]], "relaxed_in": "r²SCAN+rVV10", "before_relaxation": {"source": "a calculated one from the Alexandria database", "space_group": "P2/c", "cell": {"a": 7.374, "b": 5.052, "c": 8.565, "beta": 104.05}, "sites": [["K", "2e", 0, 0.4695, 0.25], ["Ba", "2f", 0.5, 0.7775, 0.25], ["Au", "2a", 0, 0, 0], ["S", "4g", 0.2795, 0.2422, 0.0399]]}}, "values": {"formation_energy_eV_per_atom": -1.441, "energy_above_hull_meV_per_atom": 44, "cohesive_energy_eV_per_atom": 4.06, "band_gap_eV": 2.52, "gap_is_direct": false, "least_direct_gap_eV": 2.68, "density_g_per_cm3": 4.96, "volume_Å3_per_atom": 29.32, "magnetic_order": "none", "formation_energy_with_spin_orbit_eV_per_atom": -1.434, "band_gap_with_spin_orbit_eV": 2.38, "least_direct_gap_with_spin_orbit_eV": 2.58, "dimensions_of_bonding": 3, "is_polar": false, "nearest_neighbours_Å": {"Au–S": 2.33, "K–S": 3.11, "Ba–S": 3.14}, "neighbours": {"K": "4 S (2 at 3.11 and 2 at 3.19 Å) and 2 Au at 3.13 Å [KS₄, with angles of 96, 102, 127 and 139°]", "Ba": "6 S (2 at 3.14, 2 at 3.24 and 2 at 3.30 Å) [BaS₆ octahedron, angles 77 to 100°]", "Au": "2 S at 2.33 Å (180° apart)", "S": "1 Au at 2.33 Å, 2 K at 3.11 and 3.19 Å and 3 Ba (1 at 3.14, 1 at 3.24 and 1 at 3.30 Å)"}, "shortest_distances_of_other_pairs_Å": {"Ba–Au": 3.91, "K–Ba": 3.93}, "lowest_mixture_of_other_formulas": [{"formula": "KAuS", "space_group": "Cmcm", "share_of_atoms": 0.6, "formation_energy_eV_per_atom": -0.842, "structure_is_from": "the Materials Project"}, {"formula": "BaS", "space_group": "Fm-3m", "share_of_atoms": 0.4, "formation_energy_eV_per_atom": -2.448, "structure_is_from": "the Materials Project"}], "energy_above_that_mixture_meV_per_atom": 44}, "notes_on_the_results": {"notes": ["Through its 6 S, Ba shares edges with 6 Ba. That count leaves out K and Au.", "No moments survive from a start with parallel spins.", "The band gap is indirect, from the zone-boundary point k = (0.5, 0.5, 0) to Γ. The least direct gap lies at Γ. Here k is in the reciprocal axes of the conventional cell."], "on_the_method": {"known_error": "On compounds with a large volume per atom in our tests, it missed measured formation enthalpies by 0.06 eV per atom and volumes by 1.7% on average. Its competing phases and elements may have used any of our builds. Put on one zero, their energies agreed within 0.13 meV per atom in nine of ten, but about one magnetic run in fifty ended in another state."}}, "run_times": {"relaxation_and_ground_state": ["The learned potential PET-MAD, first guess at the structure, which DFT may not use (10 atoms): 18 s on 4 vCPUs (Intel Xeon).", "r²SCAN+rVV10 single point, 2 runs (10 atoms): 7 s (24 k-points) and 8 s (36 k-points, spin-polarised) on 4 vCPUs.", "r²SCAN+rVV10 single point (10 atoms, 140 k-points): 7 s on 16 vCPUs (Intel Xeon).", "r²SCAN+rVV10 relaxation (10 atoms, 36 k-points, 5 steps): 6 s on 16 vCPUs (Intel Xeon).", "r²SCAN+rVV10 single point with band energies, 2 runs (10 atoms, 36 k-points): 6 s (bands at 44 k-points) and 9 s (bands at 93 k-points) on 16 vCPUs (Intel Xeon).", "r²SCAN+rVV10+SOC single point with band energies, 2 runs (10 atoms, 24 k-points): 7 s (bands at 12 k-points) and 10 s (with a search for the band edges over many further k-points) on 16 vCPUs (Intel Xeon).", "Together these used 14 vCPU-minutes."]}}